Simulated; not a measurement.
{"formula": "DyVO4", "space_group": "I4_1/amd", "property": "relaxed structure and ground state", "method": {"name": "revPBE", "program": "our DFT code", "in_general": "The crystal is relaxed with density functional theory in our DFT code, a plane-wave PAW code, using revPBE, a GGA functional, with spin. DFT starts from a learned potential's guess (PET-MAD or PET-OMat) where that lies near the starting structure, and from the starting structure too where the guess goes far. A few collinear magnetic orders are tried wherever a moment survives, and the relaxation keeps the starting symmetry unless such an order lowers it. All this is at 0 K, for perfectly ordered crystals, without zero-point energy, spin–orbit coupling, a Hubbard U or long-range dispersion forces.", "caveats": ["Holding 4f in the core can leave false steps in formation energy against La and Lu, which keep it in the valence. We haven't measured them in revPBE. A frozen 4f shell overstates the lanthanides' contraction. In our r²SCAN tests against measured cells, insulators' volumes were typically 2% too large with Pr or Nd and 1 to 2% too small with Dy to Tm, against 0.5% too large with Y, La or Lu.", "Our PAW files hold the 4f electrons of Dy in the core, as those of a trivalent ion, so its 4f moments and levels are left out unless a method treats that shell by name."]}, "notes": ["Dy is calculated as trivalent, with its 4f electrons held in the core, so their moment and levels are left out. Its PAW file is pslibrary's, regenerated by Quantum ESPRESSO 7.5's atomic code with an added f projector that was set by agreement with VASP.", "Holding 4f in the core can leave false steps in formation energy against La and Lu, which keep it in the valence. We haven't measured them in revPBE. A frozen 4f shell overstates the lanthanides' contraction. In our r²SCAN tests against measured cells, insulators' volumes were typically 2% too large with Pr or Nd and 1 to 2% too small with Dy to Tm, against 0.5% too large with Y, La or Lu."], "structure": {"origin_choice": 2, "cell": {"a": 7.252, "c": 6.342}, "sites": [["Dy", "4a", 0, 0.75, 0.125], ["V", "4b", 0, 0.25, 0.375], ["O", "16h", 0, 0.0668, 0.2014]], "relaxed_in": "revPBE", "starting_structure": "a measured one from the Crystallography Open Database", "before_relaxation": {"space_group": "I4_1/amd", "origin_choice": 2, "cell": {"a": 7.143, "c": 6.313}, "sites": [["Dy", "4a", 0, 0.75, 0.125], ["V", "4b", 0, 0.25, 0.375], ["O", "16h", 0, 0.065, 0.199]]}}, "values": {"volume_Å3_per_atom": 13.9, "density_g_per_cm3": 5.52, "formation_energy_eV_per_atom": -2.912, "band_gap_eV": 2.92, "least_direct_gap_eV": 2.92, "magnetic_order_without_4f_moments": "none"}, "measured": ["Measured at an unlisted temperature: a = 7.143 Å and c = 6.313 Å (Fuess and Kallel, Journal of Solid State Chemistry 5, 11, 1972; COD 1526060). The relaxed volume is 3.5% larger. In the measured cell, the relaxed fractional coordinates put every atom within 0.02 Å of its measured place."], "notes_on_the_results": {"notes": ["Relaxed DyVO₄: space group I4_1/amd, 12 atoms in the primitive cell, 13.90 Å³ per atom, 5.52 g/cm³", "Neighbours: Dy has 8 O (4 at 2.35 and 4 at 2.46 Å) [distorted DyO₈ triangular dodecahedron]. V has 4 O at 1.73 Å [VO₄ tetrahedron, angles 101 to 114°]. O has 1 V at 1.73 Å and 2 Dy at 2.35 and 2.46 Å. The shortest Dy–V distance is 3.17 Å, Dy–Dy 3.96 Å and V–V 3.96 Å.", "Formation energy: −2.912 eV per atom, from hcp Dy (space group P6_3/mmc), bcc V (space group Im-3m) and O₂ molecules.", "Magnetism: no moments survive from a start with parallel spins. Dy's 4f moment is left out, since its 4f electrons are held in the core.", "Band gap (revPBE): 2.92 eV, direct, at Γ."]}, "run_times": {"this_calculation": ["Our DFT code, revPBE single point, 2 runs (12 atoms): 5 s (6×6×6 k-mesh) and 9 s (4×4×4 k-mesh, spin-polarised) on 4 vCPUs (Intel Xeon).", "Our DFT code, revPBE relaxation (12 atoms, 4×4×4 k-mesh, 6 steps): 17 s on 4 vCPUs (Intel Xeon).", "Our DFT code, revPBE single point with band energies, 2 runs (12 atoms, 4×4×4 k-mesh): 3 s (bands at 9 k-points) and 9 s (bands at 60 k-points) on 4 vCPUs.", "Together these used 2.9 vCPU-minutes."]}}